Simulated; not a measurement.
{"formula": "Sr2Pd2Al", "space_group": "Fdd2", "property": "surface energy and work function", "of": {"face": "(0 1 0)", "termination": "half a plane of Al, with Sr at 0.77 Å beneath it as cut"}, "method": {"name": "r²SCAN on a slab", "program": "dft", "known_error": "In our r²SCAN tests, work functions were 0.2 eV too low on average and up to 0.7 (37 faces of 16 crystals), and five elements' mean surface energies within 21% of measurement; compounds' are untested."}, "notes": ["The surface stress is rough: in our test on one face of a metal, it went from 0.8 to 1.9 N/m with the mesh and the thickness.", "The cut leaves half of one plane on each side, and a face that ends in a whole plane can have very different values.", "The cut breaks 12.7 Sr–Al (3.43 to 3.72 Å), 12.7 Sr–Pd (3.22 to 3.30 Å), 9.5 Sr–Sr (3.80 to 3.82 Å) and 6.4 Pd–Al (2.54 to 2.57 Å) bonds per nm², for the two new faces together.", "The slab is bare and stoichiometric. A learned potential (PET-OMat) chose its cut and starting positions, from which r²SCAN relaxed it. A reconstruction may have been missed, and no other thickness was tried."], "structure": {"cell": {"a": 10.397, "b": 15.699, "c": 6.044}, "sites": [["Sr", "16b", 0.082, 0.2008, 0], ["Pd", "16b", 0.0899, 0.1284, 0.4914], ["Al", "8a", 0, 0, 0.2781]], "relaxed_in": "r²SCAN", "starting_structure": "a measured one from the Crystallography Open Database", "slab": {"atoms": 40, "thickness_A": 15.7, "surface_cell": {"a": 6.04, "b": 10.4, "gamma": 90.0}}}, "values": {"surface_energy_J_per_m2": 0.93, "work_function_eV": 2.7, "tensile_surface_stress_averaged_over_directions_N_per_m": 1.0, "outer_atoms_move_out_from_slab_middle_A": {"Al": -0.38}}, "ground_state": {"method": "r²SCAN", "program": "dft", "energy_above_hull_meV_per_atom": 0, "magnetic_order": "none"}, "notes_on_the_results": {"notes": ["Another cut of this face gives 0.96 J/m², as the mean of its two sides."]}, "run_times": {"this_property": ["The learned potential PET-OMat, first guess at the structure, which DFT may not use (10 atoms): 7 s on 4 vCPUs (Intel Xeon).", "The learned potential PET-OMat, screening and relaxations of candidate slabs, 3 runs (at most 112 atoms): from 40 s (1 face) to 6.3 min (13 faces) on 16 vCPUs (AMD EPYC), summing to 8.2 min.", "r²SCAN relaxation in a fixed cell, 7 runs (cell with vacuum): from 69 s (30 atoms, 30 k-points, 5 steps) to 4.8 min (60 atoms, 16 k-points, 5 steps) on 16 vCPUs (Intel Xeon), summing to 18 min.", "r²SCAN single point, 14 runs: from 18 s (10 atoms, 9×9×9 k-mesh) to 4.2 min (60 atoms, 35 k-points, cell with vacuum) on 16 vCPUs (Intel Xeon), summing to 26 min.", "Together these used 14 vCPU-hours.", "These runs were for 7 cuts of its faces together."]}}